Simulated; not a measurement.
{"formula": "CeCrP2N6", "space_group": "C2/c", "property": "magnetic ground state among collinear orders", "method": {"name": "r²SCAN", "program": "dft", "known_error": "On metals of V to Ni other than oxides and halides in our tests, it told rightly whether a magnet has a net moment or is an antiferromagnet in 82 of 96, made strong magnets' net moments 14% too large on average, and gave moments to 13 of 22 that have no magnetic order. Its competing phases and elements may have used any of our builds. Put on one zero, their energies agreed within 0.13 meV per atom in nine of ten, but about one magnetic run in fifty ended in another state."}, "notes": ["The moments are spins alone, and a site's is that within a sphere whose radius is about 0.4 of its atom's shortest bond.", "A label such as N1 counts that element's sites, in the structure's order.", "The polarisation is averaged over about 0.1 eV.", "r²SCAN leaves the 4f electron of trivalent Ce at the Fermi level, which can make an insulator a metal. A partly filled 4f shell has several states in r²SCAN, and a calculation can end in one that is up to 0.1 eV per atom above the lowest.", "r²SCAN can give a metal moments that are too large, or that the real one lacks, and can choose the wrong order."], "caution": "Some of these results are doubtful; see the notes after them.", "values": {"magnetic_order": "ferromagnetic", "kind_of_order_is_decided_in_this_method": true, "net_moment_μB_per_formula_unit": 2.0, "magnetisation_T": 0.22, "site_moments_μB": {"Ce": 0.18, "Cr": 1.92, "N1": -0.09, "N2": -0.09}, "spin_polarisation_at_fermi_level_percent": 100, "whole_band_gap_of_the_insulating_spin_eV": 1.53, "list_of_orders": [{"order": "parallel spins", "energy_meV_per_magnetic_atom": 0}, {"order": "spins opposed in none of the Cr–Cr pairs at 3.10 Å, half at 5.51 Å and half at 6.50 Å", "energy_meV_per_magnetic_atom": 27}, {"order": "spins opposed in none of the Cr–Cr pairs at 3.10 Å, all at 5.51 Å and all at 6.50 Å", "energy_meV_per_magnetic_atom": 36}, {"order": "spins opposed in half of the Cr–Cr pairs at 3.10 Å, none at 5.51 Å and half at 6.50 Å", "energy_meV_per_magnetic_atom": 91}, {"order": "spins opposed in all of the Cr–Cr pairs at 3.10 Å, none at 5.51 Å and all at 6.50 Å", "energy_meV_per_magnetic_atom": 141}]}, "structure": {"cell": {"a": 9.586, "b": 8.792, "c": 5.245, "beta": 106.21}, "sites": [["Ce", "4e", 0, 0.1956, 0.25], ["Cr", "4e", 0, 0.5938, 0.25], ["P", "8f", 0.2116, 0.0897, 0.7784], ["N", "8f", 0.1115, 0.4205, 0.131], ["N", "8f", 0.1376, 0.2521, 0.6862], ["N", "8f", 0.1469, 0.0183, 0.011]], "relaxed_in": "r²SCAN", "starting_structure": "a calculated one from the Alexandria database"}, "ground_state": {"method": "r²SCAN", "program": "dft", "energy_above_hull_meV_per_atom": 79}, "notes_on_the_results": {"notes": ["By their coarse meshes of k-points, the list's energies can be several meV off.", "This is the lowest state found from 16 collinear starts. The list's distances and energies, per Cr, are from rougher runs with fewer k-points, on the structure relaxed from parallel spins. With the two compared states relaxed and with the full k-points, the best other state lies 22 meV per Cr higher. The list leaves out further states, from +104 up.", "It is a half-metal, with its gap in the minority spin."]}}